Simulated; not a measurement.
{"material": "amorphous SiO₂/largely crystalline HfO₂ with an oxide layer of 50% Nd and 50% W", "family": "dipole layers between amorphous silica and largely crystalline hafnia", "design": {"dopant": "W", "codopant": "Nd", "share": 50}, "added_cations_1e14_per_cm2": {"Nd": 3.63, "W": 3.63}, "method": "Learned potentials made this structure. NEP89 quenched the two films, and PET-MAD relaxed them, and then, with every mass set to 25 u, melted the middle of the stack at 5000 K, held it at 3200 K for 4.5 ps, cooled it to 1400 K in 9 ps and then to 100 K, and relaxed it. r²SCAN in our DFT code at 500 eV (PAW, Γ point, dipole correction) then relaxed it for up to 12 steps, towards 0.12 eV/Å. Atoms tagged 0 stayed where the potentials put them, and those tagged 2 moved as one body. The undoped stacks' and crystalline oxides' values were calculated beforehand in our DFT code, with the same PAW files. A threshold shift is the vacuum step of a blank, which is the same stack with a layer of HfO₂, less this stack's. The learned potential is poor for open 4f shells, so it melted La in place of Nd, and only the DFT relaxation tells the two apart. There Nd is trivalent, with its 4f electrons held in the core, so their levels are left out of the gap.", "check_against_measurements": "This method missed its check: for six elements, differences between mean shifts were 0.32 V off, where 0.25 was allowed and predicting no change gives 0.44. That supports a large change's direction, and not its size. The other quantities are unchecked. No measured shift was compared for Nd. No measured shift was compared for W.", "limits": "There is no silicon channel, gate metal or fixed charge, and the layer was put at the interface by hand. The potentials have no explicit long-range electrostatics. PET-MAD's energies favour large dipoles more than r²SCAN's do, so it probably exaggerates differences between layers. The slab's free faces can set its gap. The melt's height is fixed by an assumed volume for each oxide, which the added thickness mostly repeats.", "note": "This is one small glass. Its step scatters from glass to glass by 0.6 to 1.2 V, depending on the layer, so only the mean of many is a prediction. A state's shares are as our DFT code divides it among the atoms, and another division would give other shares.", "caution": "Some of these results are doubtful; see the notes after them.", "zero_of_the_shifts": "The blank only adds HfO₂ to HfO₂, which should shift nothing, yet its vacuum step lies 0.26 ± 0.05 V from that of the stack with no layer, for an unknown cause. So the zero of these shifts is unsure by about that much, and those from the blank were mostly more negative than the measured ones.", "threshold_shift_of_all_cells_V": {"mean": -0.322, "standard_error": 0.081, "cells": 128, "mean_from_the_stack_with_no_layer": -0.058}, "r2SCAN": {"vacuum_step_hafnia_less_silica_eV": -1.48, "slab_gap_eV": 2.837, "highest_filled_state_shares": {"Si": 0.02, "O": 0.95, "Hf": 0.01, "W": 0.0, "Nd": 0.01}, "lowest_empty_state_shares": {"Si": 0.01, "O": 0.4, "Hf": 0.03, "W": 0.55, "Nd": 0.01}, "threshold_shift_V": -0.298, "largest_force_left_eV_per_angstrom": 0.062, "dopants": {"Nd": {"effective_coordination_number": 5.43, "oxygen_bond_angstrom": 2.408, "share_of_its_oxygens_on_Si": 0.24, "share_of_its_oxygens_on_Hf": 0.43}, "W": {"effective_coordination_number": 4.35, "oxygen_bond_angstrom": 1.817, "share_of_its_oxygens_on_Si": 0.12, "share_of_its_oxygens_on_Hf": 0.47}}, "Si_O_Si_bridges": 44, "oxygens_on_one_Si": 8, "O_O_bonds": 0}, "structure_from_the_learned_potentials": {"cell_angstrom": [10.5, 10.5, 30.0], "elements": "Si O O Si O O O O O O O O O O Si O O O O Si O Si O Si O O O Si O O Si O Si Si O O O O O Si O O Si Si Si Si Si O O O O O O Si Si O O O Si Si Si Si O O O O O O Si Si O O O O O Hf O O Hf Hf O O O Hf Hf O Hf O Hf O O Hf O O O O O O O O O O Hf Hf O Hf O Hf Hf Hf O O Hf O O O O O O O O Hf O O O O O O Hf O O Hf O Hf Hf O Hf O Hf Hf Hf O O O O W O O Nd O O Nd O O O Nd O O W O O O O O O W O W O Nd", "tags": "01100000110010110111111101010010011001101110101111100110110000110000011012222112121222122211122222122121112111112111221112112121122211112221212211111111111111111111111111", "positions_angstrom": [[5.218, 5.362, 7.92], [1.717, 6.568, 11.494], [8.457, 3.971, 9.289], [4.324, 3.213, 6.031], [1.137, 1.319, 5.847], [6.629, 0.207, 6.05], [0.399, 10.289, 8.001], [4.559, 6.758, 7.361], [0.617, 4.376, 9.406], [3.174, 1.922, 12.472], [2.836, 3.386, 5.39], [2.194, 7.564, 6.577], [0.918, 8.422, 9.931], [7.838, 1.337, 8.167], [1.004, 2.838, 9.134], [9.823, 6.32, 9.983], [4.456, 1.588, 6.16], [8.924, 8.968, 9.681], [4.958, 8.397, 13.185], [2.272, 6.329, 17.628], [5.537, 5.384, 9.45], [4.391, 9.838, 9.375], [3.636, 0.43, 10.3], [6.681, 2.921, 11.502], [0.028, 6.51, 5.429], [7.369, 9.167, 11.989], [10.154, 7.907, 7.582], [0.379, 7.211, 10.881], [5.563, 3.87, 5.155], [4.366, 4.037, 7.454], [2.188, 3.066, 11.83], [4.326, 9.26, 6.209], [7.028, 4.199, 5.857], [9.688, 5.012, 9.042], [7.253, 6.949, 10.781], [3.38, 8.829, 8.573], [7.637, 2.713, 6.065], [5.298, 9.006, 10.447], [5.253, 2.447, 10.953], [1.472, 2.885, 6.126], [4.636, 6.359, 11.542], [5.289, 0.296, 12.37], [5.697, 9.243, 12.056], [0.607, 7.782, 6.259], [3.153, 5.809, 11.963], [0.201, 0.11, 6.38], [8.283, 8.218, 11.024], [6.407, 1.627, 18.484], [2.042, 10.026, 19.129], [3.042, 5.482, 18.788], [5.045, 9.29, 16.144], [1.792, 2.91, 7.717], [9.182, 0.542, 6.068], [6.043, 5.859, 10.888], [8.533, 2.324, 9.272], [9.522, 5.233, 7.478], [7.829, 2.074, 10.713], [1.761, 2.327, 10.436], [10.381, 8.952, 8.814], [7.81, 1.194, 6.565], [5.103, 0.162, 6.602], [3.623, 8.076, 7.148], [10.105, 2.006, 9.094], [1.08, 3.582, 12.841], [5.194, 0.178, 8.209], [0.514, 9.245, 5.545], [6.644, 5.122, 7.152], [0.252, 3.848, 5.653], [9.777, 5.136, 5.891], [4.302, 1.256, 11.531], [3.094, 4.332, 11.333], [8.309, 4.967, 5.169], [5.47, 4.479, 19.307], [5.485, 8.508, 23.02], [5.486, 5.789, 22.836], [1.988, 7.043, 24.417], [1.987, 5.79, 22.836], [3.898, 1.702, 20.109], [8.9, 5.902, 20.78], [5.483, 1.788, 24.409], [1.058, 7.769, 14.572], [3.733, 0.495, 24.774], [8.991, 10.205, 19.211], [7.234, 9.625, 23.306], [0.235, 4.38, 23.323], [1.982, 3.263, 23.027], [0.273, 8.931, 19.356], [7.232, 2.935, 24.843], [8.982, 1.788, 24.412], [8.985, 3.266, 23.03], [9.237, 7.556, 19.635], [7.307, 3.505, 19.146], [7.272, 1.963, 20.837], [7.234, 8.189, 24.839], [1.978, 0.539, 22.822], [8.989, 5.794, 22.842], [8.982, 0.541, 22.823], [1.987, 8.51, 23.019], [5.351, 7.378, 19.141], [0.233, 2.934, 24.845], [5.483, 0.537, 22.822], [7.374, 4.565, 21.07], [3.735, 4.378, 23.316], [2.116, 0.898, 20.66], [0.243, 5.026, 21.111], [5.375, 5.907, 20.723], [3.736, 8.191, 24.838], [2.152, 5.712, 20.725], [4.989, 4.776, 17.365], [9.18, 1.079, 20.754], [7.542, 7.136, 17.668], [3.725, 4.577, 21.274], [5.486, 7.041, 24.418], [0.856, 3.2, 16.012], [10.026, 0.613, 16.677], [2.297, 0.687, 15.985], [7.232, 0.493, 24.778], [3.738, 5.746, 24.79], [3.747, 7.096, 21.064], [7.128, 7.059, 20.919], [3.611, 9.869, 21.228], [3.736, 9.626, 23.302], [8.95, 2.258, 18.841], [9.339, 6.083, 15.902], [7.236, 5.746, 24.796], [7.485, 8.261, 14.991], [8.986, 8.512, 23.028], [0.42, 1.956, 20.844], [7.06, 8.537, 19.542], [5.485, 3.262, 23.024], [0.243, 5.747, 24.799], [1.982, 1.788, 24.41], [7.206, 9.496, 17.53], [5.612, 0.786, 20.714], [3.584, 8.49, 19.625], [7.138, 9.805, 21.133], [0.237, 9.628, 23.304], [0.23, 0.493, 24.779], [8.988, 7.045, 24.424], [8.125, 0.839, 17.687], [7.235, 4.38, 23.321], [4.167, 3.14, 16.828], [3.733, 2.935, 24.839], [0.24, 8.191, 24.838], [1.527, 7.564, 20.062], [8.275, 2.01, 14.243], [9.364, 0.71, 13.756], [5.394, 6.618, 16.202], [4.244, 1.106, 17.596], [5.259, 9.835, 19.286], [9.163, 3.467, 14.48], [9.855, 8.941, 14.883], [10.038, 8.284, 17.343], [6.704, 4.537, 11.59], [8.795, 5.134, 18.828], [0.927, 5.068, 14.541], [2.775, 7.878, 17.693], [9.689, 7.817, 11.904], [1.056, 1.646, 16.79], [3.025, 5.863, 13.558], [0.178, 9.886, 21.132], [7.531, 1.429, 15.773], [6.947, 2.434, 13.056], [2.677, 5.74, 16.186], [0.67, 6.017, 17.911], [9.368, 6.527, 17.588], [1.754, 1.96, 18.378], [6.416, 8.147, 16.368], [6.809, 4.094, 17.262], [3.418, 7.8, 14.854]]}, "structure_after_r2SCAN": {"cell_angstrom": [10.5, 10.5, 30.0], "elements": "Si O O Si O O O O O O O O O O Si O O O O Si O Si O Si O O O Si O O Si O Si Si O O O O O Si O O Si Si Si Si Si O O O O O O Si Si O O O Si Si Si Si O O O O O O Si Si O O O O O Hf O O Hf Hf O O O Hf Hf O Hf O Hf O O Hf O O O O O O O O O O Hf Hf O Hf O Hf Hf Hf O O Hf O O O O O O O O Hf O O O O O O Hf O O Hf O Hf Hf O Hf O Hf Hf Hf O O O O W O O Nd O O Nd O O O Nd O O W O O O O O O W O W O Nd", "tags": "01100000110010110111111101010010011001101110101111100110110000110000011012222112121222122211122222122121112111112111221112112121122211112221212211111111111111111111111111", "positions_angstrom": [[5.218, 5.362, 7.92], [1.76, 6.571, 11.474], [8.468, 3.974, 9.285], [4.324, 3.213, 6.031], [1.137, 1.319, 5.847], [6.629, 0.207, 6.05], [0.399, 10.289, 8.001], [4.559, 6.758, 7.361], [0.628, 4.377, 9.401], [3.208, 1.952, 12.467], [2.836, 3.386, 5.39], [2.194, 7.564, 6.577], [0.937, 8.417, 9.911], [7.838, 1.337, 8.167], [1.01, 2.838, 9.135], [9.845, 6.316, 9.989], [4.456, 1.588, 6.16], [8.94, 8.97, 9.674], [5.122, 8.336, 13.178], [2.62, 6.256, 17.515], [5.6, 5.376, 9.437], [4.397, 9.842, 9.378], [3.668, 0.45, 10.309], [6.764, 2.92, 11.544], [0.028, 6.51, 5.429], [7.418, 9.222, 11.941], [10.154, 7.907, 7.582], [0.413, 7.21, 10.873], [5.563, 3.87, 5.155], [4.366, 4.037, 7.454], [2.231, 3.094, 11.806], [4.326, 9.26, 6.209], [7.028, 4.199, 5.857], [9.699, 5.013, 9.041], [7.296, 6.957, 10.801], [3.38, 8.829, 8.573], [7.637, 2.713, 6.065], [5.313, 9.015, 10.442], [5.329, 2.436, 11.025], [1.472, 2.885, 6.126], [4.671, 6.379, 11.48], [5.285, 0.268, 12.404], [5.756, 9.244, 12.041], [0.607, 7.782, 6.259], [3.203, 5.807, 11.904], [0.201, 0.11, 6.38], [8.324, 8.23, 11.029], [6.738, 1.548, 18.418], [2.427, 9.973, 18.97], [3.368, 5.424, 18.688], [5.326, 9.249, 16.075], [1.792, 2.91, 7.717], [9.182, 0.542, 6.068], [6.091, 5.858, 10.88], [8.546, 2.327, 9.259], [9.522, 5.233, 7.478], [7.882, 2.072, 10.712], [1.751, 2.326, 10.445], [10.381, 8.952, 8.814], [7.81, 1.194, 6.565], [5.103, 0.162, 6.602], [3.623, 8.076, 7.148], [10.114, 2.011, 9.064], [1.163, 3.662, 12.829], [5.194, 0.178, 8.209], [0.514, 9.245, 5.545], [6.644, 5.122, 7.152], [0.252, 3.848, 5.653], [9.777, 5.136, 5.891], [4.342, 1.257, 11.552], [3.141, 4.337, 11.254], [8.309, 4.967, 5.169], [5.836, 4.472, 19.163], [5.856, 8.501, 22.895], [5.858, 5.782, 22.71], [2.36, 7.036, 24.292], [2.359, 5.783, 22.71], [4.241, 1.65, 19.964], [9.267, 5.86, 20.651], [5.854, 1.781, 24.284], [1.366, 7.722, 14.575], [4.105, 0.488, 24.648], [9.333, 10.15, 19.098], [7.606, 9.618, 23.18], [0.607, 4.374, 23.198], [2.354, 3.256, 22.902], [0.641, 8.895, 19.204], [7.603, 2.928, 24.718], [9.353, 1.781, 24.286], [9.356, 3.259, 22.905], [9.622, 7.504, 19.499], [7.653, 3.474, 19.008], [7.638, 1.954, 20.737], [7.605, 8.182, 24.714], [2.35, 0.532, 22.697], [9.36, 5.787, 22.716], [9.353, 0.534, 22.697], [2.358, 8.503, 22.894], [5.711, 7.352, 19.022], [0.604, 2.927, 24.719], [5.855, 0.53, 22.696], [7.732, 4.546, 20.944], [4.106, 4.371, 23.19], [2.452, 0.847, 20.528], [0.608, 4.996, 21.004], [5.744, 5.884, 20.591], [4.108, 8.184, 24.713], [2.513, 5.684, 20.612], [5.33, 4.692, 17.215], [9.534, 1.051, 20.63], [7.878, 7.075, 17.528], [4.104, 4.562, 21.148], [5.857, 7.034, 24.293], [1.257, 3.186, 15.96], [10.366, 0.572, 16.532], [2.678, 0.677, 15.924], [7.603, 0.486, 24.653], [4.11, 5.739, 24.665], [4.106, 7.068, 20.942], [7.506, 7.036, 20.79], [3.952, 9.836, 21.101], [4.107, 9.619, 23.176], [9.289, 2.207, 18.708], [9.652, 6.046, 15.762], [7.607, 5.74, 24.67], [7.811, 8.307, 14.887], [9.357, 8.505, 22.902], [0.764, 1.926, 20.757], [7.419, 8.518, 19.436], [5.857, 3.255, 22.899], [0.614, 5.74, 24.674], [2.353, 1.781, 24.285], [7.532, 9.424, 17.436], [5.982, 0.778, 20.574], [3.945, 8.45, 19.504], [7.498, 9.796, 21.009], [0.608, 9.621, 23.178], [0.602, 0.486, 24.654], [9.359, 7.038, 24.299], [8.451, 0.78, 17.584], [7.606, 4.373, 23.196], [4.527, 3.038, 16.777], [4.104, 2.928, 24.714], [0.611, 8.184, 24.712], [1.88, 7.521, 19.92], [8.508, 1.897, 14.187], [9.574, 0.582, 13.667], [5.753, 6.57, 16.055], [4.533, 0.997, 17.553], [5.602, 9.802, 19.171], [9.447, 3.29, 14.544], [10.149, 8.949, 14.848], [10.337, 8.264, 17.202], [6.745, 4.541, 11.602], [9.165, 5.083, 18.702], [1.196, 5.082, 14.577], [3.126, 7.804, 17.55], [9.737, 7.835, 11.901], [1.403, 1.613, 16.703], [3.152, 5.832, 13.501], [0.569, 9.864, 20.98], [7.758, 1.273, 15.697], [7.138, 2.434, 13.075], [3.086, 5.64, 16.099], [1.006, 5.982, 17.71], [9.68, 6.492, 17.456], [2.056, 1.878, 18.32], [6.719, 8.128, 16.246], [7.16, 4.01, 17.124], [3.682, 7.688, 14.849]]}, "notes_on_the_results": {"known_limit": "Where our DFT code holds a lanthanide's 4f shell in the core, it uses pslibrary's PAW files with an added f projector. That projector was set by agreement with VASP, so a repeat in VASP isn't wholly independent. "}, "run_times": ["melt and quench of 2 cells with the learned potential PET-MAD, 64 runs (170 atoms): 2,180 to 5,684 s each on 4 vCPUs (AMD EPYC, Intel Xeon).", "r²SCAN relaxation in our DFT code, 128 runs (170 atoms): 143 to 1,262 s each on 16 vCPUs (AMD EPYC, Intel Xeon).", "HSE06 single point in our DFT code, 4 runs (170 atoms): 430 to 771 s each on 16 vCPUs (AMD EPYC, Intel Xeon)."]}